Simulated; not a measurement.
{"formula": "La2PdPtSn4", "space_group": "Amm2", "property": "optical response and colour of a metal", "method": {"name": "r²SCAN", "program": "dft", "known_error": "In our tests on 21 metals, its reflectance near 633 nm missed the measured one by 4 percentage points in the median, but by 19 to 28 in copper, TiN and AuAl₂, and in an earlier test by 38 in VN."}, "notes": ["The spectrum is that of independent particles, without local fields or spin–orbit coupling. The free electrons' damping isn't calculated, but taken as 0.1 eV. The transitions between bands are smeared by 0.1 eV, and their lifetimes, which would smooth peaks and dips, are left out.", "A reflectance is a flat surface's at normal incidence, and the colour is that of its mirror reflection in daylight. They and ε are means over polarisations. The film is free-standing and has that mean ε, and the sunlight is AM1.5G. The sphere is far smaller than the wavelength, and a value for a range is a mean over photon energy.", "r²SCAN misplaces the f levels of La, so the transitions from or to them are unreliable.", "The lowest plasmon is taken as the first energy at which ε₁ rises through zero with an ε₂ under 2, or under 5 if that zero is sharp. The strongest peak of energy loss can lie far higher. Over 8 eV ε₁ often grazes zero, so the plasmon can be many eV wide, and another zero could have counted. Its energy hasn't been tested against measurement."], "values": {"unscreened_plasma_energy_of_free_electrons_eV": 3.99, "least_unscreened_plasma_energy_over_polarisations_eV": 2.96, "polarisation_of_plasmon_and_onset": "along b", "lowest_plasmon_eV": 12.55, "interband_onset_eV": null, "reflectance_percent": {"450 nm": 48, "550 nm": 47, "633 nm": 50, "650 nm": 50}, "permittivity_at_633_nm": {"ε1": 1.1, "ε2": 17}, "interband_ε2": {"0.5 eV": 40, "0.75 eV": 31, "1 eV": 25, "1.25 eV": 20, "1.5 eV": 20, "2 eV": 17, "3 eV": 13, "5 eV": 8.4}, "colour_CIELAB": {"L*": 75, "a*": 2, "b*": 0, "C*": 2}, "sunlight_absorbed_by_an_opaque_piece_percent": 46, "daylight_through_a_10_nm_film_percent": 28, "width_of_hyperbolic_range_eV": 0.0, "absorption_of_a_small_sphere_in_water_um2_per_um3": {"400 to 700 nm": 16, "700 to 1350 nm": 6.7}, "mean_interband_ε2_from_800_to_2500_nm": 26}, "structure": {"cell": {"a": 4.66, "b": 4.559, "c": 19.114}, "sites": [["La", "2a", 0, 0, 0], ["La", "2b", 0.5, 0, 0.2173], ["Pd", "2a", 0, 0, 0.7865], ["Pt", "2b", 0.5, 0, 0.4315], ["Sn", "2a", 0, 0, 0.3596], ["Sn", "2a", 0, 0, 0.6506], ["Sn", "2b", 0.5, 0, 0.5675], ["Sn", "2b", 0.5, 0, 0.8569]], "relaxed_in": "r²SCAN", "starting_structure": "a calculated one from the Open Quantum Materials Database"}, "ground_state": {"method": "r²SCAN", "program": "dft", "energy_above_hull_meV_per_atom": 8, "magnetic_order": "none"}, "notes_on_the_results": {"notes": ["The free electrons' plasma energy is 3.99 eV (4.4 along a, 4.5 along b and 3.0 along c). The plasmon is given for light polarised along b, where the crystal conducts best. That polarisation's ε₁ first rises through zero at 1.60 eV, but with an ε₂ of 14 that is too damped to count as a plasmon. The lowest zero that is sharp, or has little loss, is the plasmon at 12.55 eV.", "For light polarised along b, the ε₂ of the transitions between bands is already over 1 at 0.3 eV, the lowest energy that is looked at, so no onset is given. A clear window, in which it stays under 1 just above the plasmon, is looked for only where the plasmon lies under 5 eV.", "At 633 nm, by axis, ε is −1.3 + 17i along a, 1.3 + 15i along b and 3.3 + 19i along c. Depending on the polarisation, it reflects 52% along a, 47% along b and 50% along c, a contrast of 5 points.", "The absorption of a small sphere of it in water has no strong, clear peak between 0.5 and 5 eV, but rises to 56 μm² per μm³ by 5 eV. The sphere's plasmon needs ε₁ near −3.5 and a small ε₂.", "From 1.06 eV to 3.40 eV, ε₁ is negative for one polarisation and positive for another, and that is the widest of several such stretches. But to count as hyperbolic it has to be larger in size than ε₂ in both, and no such range is 0.05 eV wide. Within that stretch it comes nearest at 1.23 eV, where ε is −6.7 + 24i along a, −2.2 + 20i along b and 5.2 + 18i along c."]}, "run_times": {"this_property": ["r²SCAN single point with independent-particle optics (8 atoms, 320 k-points, 160-point k-mesh for the optics, 149 bands, k·p interpolation between the k-points): 3.8 min on 4 vCPUs (Intel Xeon)."]}}